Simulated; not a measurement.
{"formula": "Ba2RhSbN", "space_group": "P4/mmm", "property": "plasma frequency and Fermi velocity", "method": {"name": "r²SCAN+rVV10", "program": "The DFT code and BoltzTraP2 26.3.1", "known_error": "In our tests on 28 metals, its plasma frequencies missed the measured ones by 13% in the median and were mostly too high, most of all in the magnets Fe and FeSn, at 1.7 and 2.6 times the measured."}, "notes": ["BoltzTraP2 interpolated the bands from 972 irreducible k-points. The sums over the Fermi surface are at 300 K, without spin–orbit coupling. The plasma frequency is Drude's, unscreened. All electrons are taken to have one mean free path λ, which isn't calculated. Correlations that make electrons heavier are left out."], "caution": "Some of these results are doubtful; see the notes after them.", "values": {"plasma_frequency_eV": 4.12, "rms_fermi_velocity_1e5_m_per_s": 6.66, "resistivity_times_mean_free_path_1e-16_ohm_m2": 20.4, "lowest_plasma_frequency_eV": 1.74, "highest_plasma_frequency_eV": 6.7, "resistivity_times_mean_free_path_along_best_axis_1e-16_ohm_m2": 8.18, "resistivity_times_mean_free_path_along_worst_axis_1e-16_ohm_m2": 80.8}, "structure": {"cell": {"a": 6.029, "c": 3.723}, "sites": [["Ba", "2e", 0, 0.5, 0.5], ["Rh", "1a", 0, 0, 0], ["Sb", "1c", 0.5, 0.5, 0], ["N", "1b", 0, 0, 0.5]], "relaxed_in": "r²SCAN+rVV10", "starting_structure": "a calculated one from the Alexandria database"}, "ground_state": {"method": "r²SCAN+rVV10", "program": "dft", "energy_above_hull_meV_per_atom": 99, "magnetic_order": "none"}, "notes_on_the_results": {"notes": ["The plasma frequency is 1.74 eV in the ab plane and 6.70 along c, with a root mean square of 4.12. On their own k-mesh, these sums have 0.40 states per eV and atom at the Fermi level.", "The resistivity times λ is 80.8 × 10⁻¹⁶ Ω m² in the ab plane and 8.18 along c, with a harmonic mean of 20.4.", "Its free electrons move almost only along one direction. Such a metal often opens a gap by a Peierls distortion, which needs a larger cell or less symmetry than the relaxation allows."]}, "run_times": {"this_property": ["r²SCAN+rVV10 single point with band energies, 2 runs (5 atoms, 350 k-points): 8 s (bands at 69 k-points) and 11 s (bands at 165 k-points) on 4 vCPUs (AMD EPYC).", "r²SCAN+rVV10 single point with band energies, 5 runs (5 atoms, 350 k-points): from 7 s (bands at 378 k-points) to 10 s (bands at 320 k-points) on 16 vCPUs (AMD EPYC), summing to 41 s.", "BoltzTraP2, band interpolation and Boltzmann transport, 4 runs (5 atoms, 4 bands): from 3 s (165 irreducible k-points) to 7 s (972 irreducible k-points) on 4 vCPUs (Intel Xeon), summing to 18 s.", "Together these used 13 vCPU-minutes."]}}